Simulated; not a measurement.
{"formula": "MgCr2Sb2(PO4)4", "space_group": "P-1", "property": "Mössbauer parameters", "of": {"nucleus": "121Sb"}, "method": {"name": "r²SCAN", "program": "dft", "known_error": "In our tests its isomer shifts missed 16 measured ones by 0.5 mm/s on average, and its quadrupole couplings missed 83 measured ones of various elements, three of them Sb's, by 10% in the median."}, "notes": ["The parameters are for atoms at rest. Velocities are for the γ ray of 37.13 keV. They are calculated without the U, on the structure and in the magnetic order that r²SCAN+U gave. The coupling is eQVzz, for the ground level's tabulated quadrupole moment Q of −543 mb (Stone, IAEA, INDC(NDS)-0833, 2021).", "The hyperfine field rests on the calculated magnetic order, leaves out its orbital and dipolar parts, and isn't given as a value. At Sb in Pd₂MnSb it was 15% too large (Phys. Rev. C 13, OSTI 7362589).", "The isomer shift is against InSb, from the density at the nucleus by a straight line that is fitted to the measured shifts of 16 sites. In our tests that line put InSb itself at +0.47 mm/s, and not at zero. How well it ranks similar crystals hasn't been tested.", "Spin–orbit coupling is left out, which can move the gradients at and beside Sb. In our tests it moved some heavy elements' by next to nothing, and Bi's in Bi₂Se₃ by over half.", "The gradients are those of the magnetic state, whose order, uneven filling of the orbitals or slight distortion can give a site a gradient or an asymmetry that the structure's symmetry forbids.", "The remaining notes are on the crystal's structure and ground state.", "In our tests on oxides, the gap in r²SCAN with a U missed measured ones by 0.5 eV on average, and was about as often too wide as too narrow.", "r²SCAN+U can choose the wrong magnetic order, or give one to a crystal that really has none."], "caution": "The crystal's structure or ground state is in some doubt; see the notes after the results.", "values": {"sites": {"Sb": {"isomer_shift_mm_per_s": -7.85, "quadrupole_coupling_mm_per_s": 10.32, "Vzz_1e21_V_per_m2": -23.5, "asymmetry": 0.28, "Vzz_axis": "at 23° to its shortest bond (to O)", "contact_hyperfine_field_T": null}}}, "structure": {"cell": {"a": 4.815, "b": 6.451, "c": 11.058, "alpha": 83.92, "beta": 88.45, "gamma": 89.41}, "sites": [["Mg", "1a", 0, 0, 0], ["Cr", "2i", 0.1021, 0.7893, 0.3097], ["Sb", "2i", 0.4928, 0.6674, 0.7808], ["P", "2i", 0.0449, 0.2599, 0.3946], ["P", "2i", 0.4056, 0.1862, 0.8683], ["O", "2i", 0.0876, 0.2291, 0.5284], ["O", "2i", 0.1882, 0.463, 0.3314], ["O", "2i", 0.204, 0.0981, 0.3222], ["O", "2i", 0.2681, 0.738, 0.6319], ["O", "2i", 0.2663, -0.0208, 0.843], ["O", "2i", 0.2802, 0.2349, -0.0101], ["O", "2i", 0.322, 0.3544, 0.7639], ["O", "2i", 0.2727, 0.8257, 0.1344]], "relaxed_in": "r²SCAN+U (U = 1 eV on Cr)", "starting_structure": "a calculated one from the Materials Project"}, "ground_state": {"method": "r²SCAN+U", "program": "dft", "energy_above_hull_meV_per_atom": 123, "magnetic_order": "ferromagnetic", "kind_of_order_is_decided_in_this_method": false}, "notes_on_the_results": {"notes": ["At Sb the calculation gives a contact hyperfine field of +0.6 T, counted as positive along the crystal's net spin moment.", "By Löwdin's projections, Sb's valence shell holds 1.82 s and 1.61 p electrons, of which the p orbital along the axis of Vzz holds 0.65 electrons, and the two across it 0.48 each on average. These counts move charge from anions to cations, so they compare only between sites with like neighbours, and to about 0.03 electron. In our tests an imbalance of under 0.2 electron followed the gradient poorly. In a few test crystals an s electron was worth about −19 mm/s of shift, and a p electron +1.", "The remaining notes are on the crystal's structure and ground state.", "The magnetic order is undecided, since the lowest states are too close to rank with confidence.", "The electrons with a U may settle in several states, and this is the lowest that a search found in this cell."]}, "run_times": {"this_property": ["r²SCAN single point, 3 runs (25 atoms, spin-polarised): from 20 s (30 k-points) to 69 s (120 k-points) on 16 vCPUs (AMD EPYC), summing to 2.4 min.", "r²SCAN single point with electric field gradients (25 atoms, 120 k-points, spin-polarised): 54 s on 16 vCPUs (AMD EPYC).", "Together these used 52 vCPU-minutes."]}}